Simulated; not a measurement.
{"material": "ErH₂ on AlP(001)", "family": "metallic compounds on III–V and II–VI semiconductors", "design": {"semiconductor": "AlP", "face": "(001)", "contact": "ErH2"}, "name": "ErH₂ on AlP(001)", "semiconductor": "AlP", "semiconductor_face": "(001)", "contact": "ErH2", "contact_structure": "relaxed from COD 9009012", "contact_space_group": "Fm-3m", "spin": "none, so any magnetic order is left out", "terminating_element": null, "segregated_element": null, "method": "Periodic cells of alternating semiconductor and contact, each with two interfaces and its own orientation of the contact, which takes the strain. The learned potential PET-MAD chose each cell's endings and arrangement. Our DFT code then relaxed all but the semiconductor's middle in r²SCAN (PAW, 480 eV). A barrier joins r²SCAN's Fermi level to the bulk's HSE06 band edges through the electrostatic potential in that middle, with spin–orbit coupling in the valence edge. It and the interface energy are means of the cell's two interfaces. The interface energy is against the bulk semiconductor and the strained contact, whose strain energy is the learned potential's, at the chemical potentials given, and against the pure element for any added atoms. A relaxation has settled once its forces are under 0.12 eV/Å and the next step promises under 0.03 eV, or once they are under 0.35 eV/Å and two steps have gained under 0.03 eV.", "check_against_measurements": {"summary": "This method failed its comparison with measurements on such contacts. Against 47 published barriers of cleanly laid contacts on III–V crystals, nearly all pure metals and two on an antimony-covered face, it was 0.30 eV off (root mean square), and 0.19 eV too low on average. The difference between two contacts on one crystal was 0.22 eV off, which is worse than the 0.17 eV of predicting none, though the difference between two semiconductors under one metal did beat that. These compounds, the ordered alloys and interface energies are unchecked. So these values are this method's, and aren't known to be a real contact's.", "properties": {}}, "notes": ["the 4f electrons of Er are held in the core, as for a trivalent atom", "every interface is clean and at 0 K; the search lets the outer 3 to 4 Å of each crystal mix, which for a reactive metal can take up most or all of the contact, as that may be only 11 Å thick", "the search is short and can miss the lowest arrangement, and the barriers have no image lowering or band bending", "the k-mesh is shifted to leave out the zone's centre, so states at a band's very edge aren't sampled; a negative barrier means that the Fermi level lies in the band, and its size is rough", "VASP supplied the band edges' small steps from the k-mesh to the true extrema, and the spin–orbit shift", "the learned potential was given Y in place of Er"], "caution": "Some of these results are doubtful; see the notes after them.", "electron_barrier_eV": 0.29, "hole_barrier_eV": 1.96, "hse06_band_gap_eV": 2.26, "interface_energy_J_per_m2": 0.26, "values_are": "means over the cells", "cells_without_a_result": 0, "barrier_standard_error_eV": 0.27, "barrier_standard_error_is": "from these cells' scatter", "chemical_potentials_against_the_elements_eV": {"Al": -0.75, "P": -0.75, "Er": -1.21, "H": -0.61}, "cells": [{"contact_face": "(100)", "contact_strains_percent": [1.1, 1.1], "area_angstrom2": 119.8, "formula": "H90Al72Er54P81", "electron_barrier_eV": 0.56, "hole_barrier_eV": 1.69, "interface_energy_J_per_m2": 0.35, "k_mesh": [2, 2, 1], "largest_force_eV_per_angstrom": 0.098, "relaxation_settled": true, "thickest_mixed_layer_angstrom": 0.0, "contact_atoms": 144, "contact_atoms_over_3.6_angstrom_from_the_semiconductors": 86, "structure_from_the_learned_potential": {"lattice_angstrom": [[7.738, 7.738, 0.0], [-7.738, 7.738, 0.0], [0.977, 4.414, 41.322]], "species": ["Er", "Er", "Er", "Er", "Er", "Er", "Er", "Er", "Er", "H", "H", "H", "H", "H", "H", "H", "H", "H", "H", "H", "H", "H", "H", "H", "H", "H", "H", "Er", "Er", "Er", "Er", "Er", "Er", "Er", "Er", "Er", "P", "P", "P", "P", "P", "P", "P", "P", "P", "Al", "Al", "Al", "Al", "Al", "Al", "Al", "Al", "P", "P", "P", "P", "P", "P", "P", "P", "Al", "Al", "Al", "Al", "Al", "Al", "Al", "Al", "P", "P", "P", "P", "P", "P", "P", "P", "Al", "Al", "Al", "Al", "Al", "Al", "Al", "Al", "P", "P", "P", "P", "P", "P", "P", "P", "Al", "Al", "Al", "Al", "Al", "Al", "Al", "Al", "P", "P", "P", "P", "P", "P", "P", "P", "Al", "Al", "Al", "Al", "Al", "Al", "Al", "Al", "P", "P", "P", "P", "P", "P", "P", "P", "Al", "Al", "Al", "Al", "Al", "Al", "Al", "Al", "P", "P", "P", "P", "P", "P", "P", "P", "Al", "Al", "Al", "Al", "Al", "Al", "Al", "Al", "P", "P", "P", "P", "P", "P", "P", "P", "Al", "Al", "Al", "Al", "Al", "Al", "Al", "Al", "P", "P", "P", "P", "P", "P", "P", "P", "Al", "Al", "Al", "Al", "Al", "Al", "Al", "Al", "P", "P", "P", "P", "P", "P", "P", "P", "Er", "Er", "Er", "Er", "Er", "Er", "Er", "Er", "Er", "H", "H", "H", "H", "H", "H", "H", "H", "H", "H", "H", "H", "H", "H", "H", "H", "H", "H", "Er", "Er", "Er", "Er", "Er", "Er", "Er", "Er", "Er", "H", "H", "H", "H", "H", "H", "H", "H", "H", "H", "H", "H", "H", "H", "H", "H", "H", "H", "Er", "Er", "Er", "Er", "Er", "Er", "Er", "Er", "Er", "H", "H", "H", "H", "H", "H", "H", "H", "H", "H", "H", "H", "H", "H", "H", "H", "H", "H", "Er", "Er", "Er", "Er", "Er", "Er", "Er", "Er", "Er", "H", "H", "H", "H", "H", "H", "H", "H", "H", "H", "H", "H", "H", "H", "H", "H", "H", "H"], "cartesian_positions_angstrom": [[1.607, 2.555, -17.45], [1.591, 12.855, -17.421], [1.582, 7.705, -17.399], [6.761, 7.701, -17.412], [4.168, 10.264, -17.378], [-0.99, 10.291, -17.379], [4.173, 5.133, -17.366], [-0.988, 5.138, -17.335], [-3.582, 7.713, -17.335], [-2.293, 6.433, -16.138], [0.394, 3.848, -16.144], [-2.25, 11.601, -16.141], [2.847, 3.84, -16.133], [0.381, 1.232, -16.127], [-2.276, 9.039, -16.106], [-2.296, 3.786, -16.107], [0.328, 11.604, -16.101], [-4.948, 6.4, -16.09], [-4.933, 9.026, -16.099], [5.482, 6.43, -16.094], [2.874, 6.447, -16.085], [0.271, 8.96, -16.074], [2.87, 11.531, -16.08], [0.335, 14.144, -16.07], [5.466, 8.986, -16.066], [0.298, 6.463, -16.02], [2.893, 8.976, -16.029], [-0.861, 2.562, -14.847], [-3.578, 5.111, -14.781], [1.547, 10.234, -14.759], [-3.597, 10.324, -14.747], [4.185, 7.672, -14.722], [-0.95, 12.874, -14.692], [1.615, 5.171, -14.65], [-6.18, 7.722, -14.668], [-1.066, 7.784, -14.527], [-3.685, 7.698, -13.839], [-1.013, 5.178, -13.783], [4.229, 5.137, -13.727], [-1.03, 10.386, -13.601], [6.733, 7.768, -13.592], [1.667, 7.804, -13.219], [1.644, 2.756, -13.178], [1.881, 12.448, -13.12], [-2.147, 3.616, -12.726], [3.437, 3.922, -11.827], [0.144, 11.424, -11.787], [0.002, 3.696, -11.664], [-2.948, 7.807, -11.642], [3.608, 11.867, -11.554], [-0.221, 7.698, -11.519], [7.48, 7.698, -11.453], [3.085, 7.77, -11.37], [-3.748, 9.758, -10.434], [3.801, 9.759, -10.336], [-0.086, 13.407, -10.333], [3.733, 5.791, -10.297], [0.055, 5.669, -10.278], [-3.816, 5.998, -10.237], [0.115, 9.668, -10.205], [-0.003, 1.865, -10.157], [-5.681, 9.632, -8.948], [-5.817, 5.859, -8.936], [-1.897, 9.749, -8.927], [5.732, 5.78, -8.916], [-1.893, 5.772, -8.888], [5.749, 9.666, -8.874], [1.89, 5.752, -8.813], [1.967, 9.709, -8.795], [-1.913, 7.765, -7.582], [5.762, 7.717, -7.551], [-5.8, 7.747, -7.537], [1.952, 11.675, -7.524], [1.954, 3.801, -7.52], [-1.945, 3.854, -7.516], [-1.945, 11.629, -7.513], [1.931, 7.729, -7.506], [-0.013, 0.006, -6.164], [0.005, 3.854, -6.151], [-3.867, 3.878, -6.135], [-3.844, 7.734, -6.168], [3.869, 3.865, -6.134], [3.857, 7.731, -6.135], [-0.014, 7.746, -6.15], [0.006, 11.619, -6.149], [0.0, 1.935, -4.788], [0.0, 5.804, -4.788], [-3.869, 5.804, -4.788], [-3.869, 9.673, -4.788], [3.869, 5.804, -4.788], [3.869, 9.673, -4.788], [0.0, 9.673, -4.788], [0.0, 13.542, -4.788], [1.935, 13.542, -3.42], [1.935, 1.935, -3.42], [5.804, 9.673, -3.42], [-1.935, 5.804, -3.42], [-1.935, 9.673, -3.42], [-1.935, 13.542, -3.42], [1.935, 5.804, -3.42], [1.935, 9.673, -3.42], [-5.804, 7.738, -2.052], [1.935, 3.869, -2.052], [-1.935, 3.869, -2.052], [-1.935, 7.738, -2.052], [-1.935, 11.608, -2.052], [5.804, 7.738, -2.052], [1.935, 7.738, -2.052], [1.935, 11.608, -2.052], [-3.869, 3.869, -0.684], [-3.869, 7.738, -0.684], [0.0, 0.0, -0.684], [0.0, 3.869, -0.684], [0.0, 7.738, -0.684], [0.0, 11.608, -0.684], [3.869, 3.869, -0.684], [3.869, 7.738, -0.684], [-3.869, 5.804, 0.684], [-3.869, 9.673, 0.684], [0.0, 1.935, 0.684], [0.0, 5.804, 0.684], [0.0, 9.673, 0.684], [0.0, 13.542, 0.684], [3.869, 5.804, 0.684], [3.869, 9.673, 0.684], [5.804, 9.673, 2.052], [-1.935, 5.804, 2.052], [-5.804, 5.804, 2.052], [1.935, 1.935, 2.052], [1.935, 5.804, 2.052], [1.935, 9.673, 2.052], [-1.935, 9.673, 2.052], [5.804, 5.804, 2.052], [-1.935, 3.869, 3.42], [-1.935, 7.738, 3.42], [-5.804, 7.738, 3.42], [1.935, 3.869, 3.42], [1.935, 7.738, 3.42], [1.935, 11.608, 3.42], [-1.935, 11.608, 3.42], [5.804, 7.738, 3.42], [0.0, 0.0, 4.788], [0.0, 3.869, 4.788], [-3.869, 3.869, 4.788], [-3.869, 7.738, 4.788], [3.869, 3.869, 4.788], [3.869, 7.738, 4.788], [0.0, 7.738, 4.788], [0.0, 11.608, 4.788], [-0.004, 1.944, 6.175], [-0.003, 5.776, 6.186], [-3.88, 5.799, 6.194], [-3.885, 9.675, 6.137], [3.876, 5.801, 6.197], [3.884, 9.673, 6.148], [0.003, 9.669, 6.119], [0.004, 13.568, 6.183], [-1.936, 9.676, 7.454], [1.933, 9.654, 7.468], [1.942, 1.938, 7.515], [-1.94, 1.931, 7.526], [5.823, 5.846, 7.57], [-1.939, 5.794, 7.552], [-5.816, 5.836, 7.574], [1.929, 5.775, 7.557], [-1.866, 11.586, 8.833], [-1.882, 7.763, 8.828], [1.82, 11.574, 8.844], [1.899, 7.736, 8.851], [-5.779, 7.815, 8.967], [5.819, 7.808, 8.987], [-2.008, 3.839, 9.0], [1.985, 3.82, 9.002], [3.653, 11.386, 10.231], [0.001, 8.231, 10.22], [3.78, 7.784, 10.24], [-0.034, 10.954, 10.25], [-3.749, 7.901, 10.242], [-3.684, 11.536, 10.274], [-0.014, 3.413, 10.155], [0.041, 0.098, 10.393], [-3.743, 5.757, 11.362], [3.992, 5.812, 11.516], [-3.02, 9.689, 11.775], [3.114, 9.603, 11.793], [-0.064, 1.961, 11.986], [-0.026, 6.885, 12.207], [-0.054, 12.116, 12.32], [-5.267, 6.932, 12.431], [-0.03, 9.534, 13.152], [-0.07, 14.636, 13.327], [-5.252, 9.526, 13.413], [2.544, 12.091, 13.411], [2.545, 7.024, 13.41], [-2.627, 12.041, 13.423], [-0.012, 4.447, 13.458], [-2.607, 7.061, 13.471], [5.241, 9.587, 13.508], [3.883, 8.273, 14.698], [3.832, 5.683, 14.717], [1.255, 3.123, 14.725], [1.264, 8.348, 14.706], [1.28, 10.751, 14.708], [6.443, 8.216, 14.708], [-1.362, 13.396, 14.717], [-3.929, 10.807, 14.734], [3.884, 10.837, 14.732], [1.296, 5.703, 14.739], [-6.517, 8.221, 14.726], [-1.291, 8.354, 14.722], [-1.319, 10.738, 14.729], [-1.272, 3.155, 14.751], [-3.863, 5.66, 14.745], [-1.317, 5.705, 14.754], [1.247, 13.373, 14.776], [-3.892, 8.317, 14.787], [-0.029, 12.088, 16.005], [-5.185, 6.943, 16.018], [2.557, 4.392, 16.035], [5.138, 6.952, 16.035], [-2.591, 4.404, 16.045], [-0.013, 7.005, 16.04], [2.57, 9.552, 16.068], [-0.016, 1.797, 16.085], [-2.603, 9.548, 16.09], [-6.463, 8.234, 17.352], [-3.901, 5.687, 17.358], [-1.296, 3.103, 17.367], [-1.295, 13.392, 17.335], [1.259, 10.838, 17.346], [3.857, 8.252, 17.36], [-3.9, 10.84, 17.373], [-1.296, 8.259, 17.365], [1.262, 5.702, 17.349], [-1.297, 10.837, 17.365], [1.268, 8.266, 17.358], [3.849, 5.677, 17.36], [-3.907, 8.237, 17.367], [-1.289, 5.705, 17.354], [1.268, 3.095, 17.362], [1.256, 13.393, 17.338], [3.855, 10.844, 17.368], [6.434, 8.242, 17.358], [-2.597, 6.964, 18.675], [-0.013, 4.396, 18.669], [-5.183, 9.535, 18.677], [2.558, 12.124, 18.669], [5.15, 9.544, 18.672], [-0.018, 14.686, 18.664], [-0.014, 9.548, 18.683], [2.565, 6.969, 18.671], [-2.595, 12.122, 18.671], [1.268, 13.407, 19.988], [3.858, 10.838, 19.986], [6.436, 8.251, 19.984], [-1.31, 10.835, 19.998], [1.275, 8.258, 19.993], [3.857, 5.676, 19.984], [-3.887, 8.252, 19.993], [-1.304, 5.68, 19.99], [1.272, 3.098, 19.984], [-1.307, 8.256, 19.997], [1.275, 5.681, 19.987], [-3.882, 10.828, 19.989], [-3.886, 5.672, 19.986], [-1.304, 3.1, 19.988], [-6.469, 8.242, 19.986], [1.27, 10.84, 19.995], [3.857, 8.259, 19.99], [-1.307, 13.406, 19.99], [-2.591, 4.381, 21.303], [-0.016, 1.802, 21.297], [-5.176, 6.953, 21.298], [2.566, 9.554, 21.299], [5.152, 6.962, 21.298], [-0.024, 12.119, 21.314], [-0.015, 6.969, 21.307], [2.571, 4.379, 21.29], [-2.59, 9.542, 21.314], [1.262, 10.831, 22.639], [3.877, 8.278, 22.603], [-1.311, 13.408, 22.639], [-1.296, 8.264, 22.636], [1.276, 5.663, 22.599], [-3.871, 10.846, 22.624], [-3.891, 5.661, 22.616], [-1.301, 3.091, 22.624], [-6.474, 8.242, 22.605], [-1.294, 5.661, 22.621], [1.276, 3.095, 22.611], [-3.877, 8.24, 22.612], [3.857, 10.832, 22.625], [6.434, 8.256, 22.622], [1.263, 13.408, 22.625], [1.266, 8.28, 22.609], [3.875, 5.658, 22.606], [-1.31, 10.84, 22.645]]}, "structure_relaxed_in_r2scan": {"lattice_angstrom": [[7.738, 7.738, 0.0], [-7.738, 7.738, 0.0], [0.955, 4.393, 40.838]], "species": ["Er", "Er", "Er", "Er", "Er", "Er", "Er", "Er", "Er", "H", "H", "H", "H", "H", "H", "H", "H", "H", "H", "H", "H", "H", "H", "H", "H", "H", "H", "Er", "Er", "Er", "Er", "Er", "Er", "Er", "Er", "Er", "P", "P", "P", "P", "P", "P", "P", "P", "P", "Al", "Al", "Al", "Al", "Al", "Al", "Al", "Al", "P", "P", "P", "P", "P", "P", "P", "P", "Al", "Al", "Al", "Al", "Al", "Al", "Al", "Al", "P", "P", "P", "P", "P", "P", "P", "P", "Al", "Al", "Al", "Al", "Al", "Al", "Al", "Al", "P", "P", "P", "P", "P", "P", "P", "P", "Al", "Al", "Al", "Al", "Al", "Al", "Al", "Al", "P", "P", "P", "P", "P", "P", "P", "P", "Al", "Al", "Al", "Al", "Al", "Al", "Al", "Al", "P", "P", "P", "P", "P", "P", "P", "P", "Al", "Al", "Al", "Al", "Al", "Al", "Al", "Al", "P", "P", "P", "P", "P", "P", "P", "P", "Al", "Al", "Al", "Al", "Al", "Al", "Al", "Al", "P", "P", "P", "P", "P", "P", "P", "P", "Al", "Al", "Al", "Al", "Al", "Al", "Al", "Al", "P", "P", "P", "P", "P", "P", "P", "P", "Al", "Al", "Al", "Al", "Al", "Al", "Al", "Al", "P", "P", "P", "P", "P", "P", "P", "P", "Er", "Er", "Er", "Er", "Er", "Er", "Er", "Er", "Er", "H", "H", "H", "H", "H", "H", "H", "H", "H", "H", "H", "H", "H", "H", "H", "H", "H", "H", "Er", "Er", "Er", "Er", "Er", "Er", "Er", "Er", "Er", "H", "H", "H", "H", "H", "H", "H", "H", "H", "H", "H", "H", "H", "H", "H", "H", "H", "H", "Er", "Er", "Er", "Er", "Er", "Er", "Er", "Er", "Er", "H", "H", "H", "H", "H", "H", "H", "H", "H", "H", "H", "H", "H", "H", "H", "H", "H", "H", "Er", "Er", "Er", "Er", "Er", "Er", "Er", "Er", "Er", "H", "H", "H", "H", "H", "H", "H", "H", "H", "H", "H", "H", "H", "H", "H", "H", "H", "H"], "cartesian_positions_angstrom": [[1.626, 2.584, -17.356], [1.616, 12.859, -17.328], [1.604, 7.731, -17.293], [6.786, 7.715, -17.298], [4.188, 10.279, -17.249], [-0.979, 10.321, -17.283], [4.194, 5.16, -17.258], [-0.982, 5.152, -17.208], [-3.568, 7.727, -17.229], [-2.272, 6.469, -16.048], [0.424, 3.87, -16.06], [-2.244, 11.616, -16.063], [2.86, 3.871, -16.049], [0.434, 1.264, -16.058], [-2.256, 9.052, -16.02], [-2.291, 3.782, -15.991], [0.352, 11.609, -16.019], [-4.925, 6.377, -15.999], [-4.908, 9.078, -16.014], [5.506, 6.444, -16.008], [2.896, 6.492, -15.995], [0.259, 8.969, -16.004], [2.893, 11.529, -15.972], [0.381, 14.131, -15.994], [5.485, 9.034, -15.964], [0.302, 6.503, -15.946], [2.919, 9.0, -15.923], [-0.831, 2.577, -14.859], [-3.559, 5.124, -14.754], [1.54, 10.23, -14.735], [-3.583, 10.355, -14.736], [4.223, 7.7, -14.63], [-0.961, 12.887, -14.719], [1.642, 5.227, -14.668], [-6.132, 7.748, -14.72], [-1.056, 7.811, -14.541], [-3.664, 7.72, -13.808], [-0.996, 5.186, -13.822], [4.248, 5.156, -13.71], [-1.026, 10.41, -13.593], [6.849, 7.76, -13.684], [1.617, 7.789, -13.251], [1.667, 2.868, -13.187], [1.913, 12.4, -13.111], [-2.105, 3.63, -12.745], [3.484, 3.937, -11.804], [0.137, 11.44, -11.783], [0.006, 3.698, -11.653], [-2.959, 7.8, -11.616], [3.64, 11.815, -11.547], [-0.16, 7.702, -11.53], [7.375, 7.69, -11.48], [3.572, 7.715, -11.73], [-3.766, 9.748, -10.424], [3.781, 9.716, -10.356], [-0.114, 13.409, -10.345], [3.711, 5.8, -10.3], [0.035, 5.675, -10.274], [-3.828, 5.976, -10.243], [0.091, 9.673, -10.212], [-0.027, 1.851, -10.179], [-5.709, 9.624, -8.964], [-5.836, 5.848, -8.957], [-1.907, 9.749, -8.933], [5.693, 5.766, -8.943], [-1.908, 5.763, -8.892], [5.713, 9.674, -8.909], [1.892, 5.776, -8.84], [1.968, 9.681, -8.842], [-1.922, 7.761, -7.578], [5.754, 7.716, -7.569], [-5.81, 7.738, -7.542], [1.94, 11.656, -7.543], [1.944, 3.808, -7.538], [-1.948, 3.848, -7.514], [-1.95, 11.626, -7.512], [1.924, 7.732, -7.5], [-0.027, 0.005, -6.183], [0.006, 3.853, -6.165], [-3.88, 3.878, -6.153], [-3.854, 7.732, -6.18], [3.858, 3.864, -6.151], [3.858, 7.73, -6.15], [-0.019, 7.747, -6.159], [0.005, 11.618, -6.165], [0.0, 1.935, -4.788], [0.0, 5.804, -4.788], [-3.869, 5.804, -4.788], [-3.869, 9.673, -4.788], [3.869, 5.804, -4.788], [3.869, 9.673, -4.788], [0.0, 9.673, -4.788], [0.0, 13.542, -4.788], [1.935, 13.542, -3.42], [1.935, 1.935, -3.42], [5.804, 9.673, -3.42], [-1.935, 5.804, -3.42], [-1.935, 9.673, -3.42], [-1.935, 13.542, -3.42], [1.935, 5.804, -3.42], [1.935, 9.673, -3.42], [-5.804, 7.738, -2.052], [1.935, 3.869, -2.052], [-1.935, 3.869, -2.052], [-1.935, 7.738, -2.052], [-1.935, 11.608, -2.052], [5.804, 7.738, -2.052], [1.935, 7.738, -2.052], [1.935, 11.608, -2.052], [-3.869, 3.869, -0.684], [-3.869, 7.738, -0.684], [0.0, 0.0, -0.684], [0.0, 3.869, -0.684], [0.0, 7.738, -0.684], [0.0, 11.608, -0.684], [3.869, 3.869, -0.684], [3.869, 7.738, -0.684], [-3.869, 5.804, 0.684], [-3.869, 9.673, 0.684], [0.0, 1.935, 0.684], [0.0, 5.804, 0.684], [0.0, 9.673, 0.684], [0.0, 13.542, 0.684], [3.869, 5.804, 0.684], [3.869, 9.673, 0.684], [5.804, 9.673, 2.052], [-1.935, 5.804, 2.052], [-5.804, 5.804, 2.052], [1.935, 1.935, 2.052], [1.935, 5.804, 2.052], [1.935, 9.673, 2.052], [-1.935, 9.673, 2.052], [5.804, 5.804, 2.052], [-1.935, 3.869, 3.42], [-1.935, 7.738, 3.42], [-5.804, 7.738, 3.42], [1.935, 3.869, 3.42], [1.935, 7.738, 3.42], [1.935, 11.608, 3.42], [-1.935, 11.608, 3.42], [5.804, 7.738, 3.42], [0.0, 0.0, 4.788], [0.0, 3.869, 4.788], [-3.869, 3.869, 4.788], [-3.869, 7.738, 4.788], [3.869, 3.869, 4.788], [3.869, 7.738, 4.788], [0.0, 7.738, 4.788], [0.0, 11.608, 4.788], [0.004, 1.946, 6.183], [-0.007, 5.778, 6.198], [-3.881, 5.802, 6.206], [-3.894, 9.674, 6.147], [3.872, 5.801, 6.205], [3.884, 9.678, 6.147], [0.002, 9.67, 6.133], [0.003, 13.567, 6.19], [-1.946, 9.678, 7.483], [1.942, 9.658, 7.495], [1.937, 1.936, 7.57], [-1.937, 1.948, 7.55], [5.82, 5.851, 7.598], [-1.942, 5.787, 7.594], [-5.82, 5.849, 7.61], [1.926, 5.771, 7.593], [-1.87, 11.588, 8.87], [-1.896, 7.768, 8.873], [1.834, 11.574, 8.88], [1.893, 7.741, 8.892], [-5.808, 7.812, 9.03], [5.798, 7.828, 8.995], [-1.995, 3.83, 9.043], [1.984, 3.824, 9.046], [3.668, 11.416, 10.289], [-0.007, 8.23, 10.27], [3.781, 7.801, 10.283], [-0.03, 10.968, 10.285], [-3.766, 7.895, 10.292], [-3.693, 11.576, 10.326], [-0.004, 3.522, 10.282], [-0.025, 0.097, 10.45], [-3.726, 5.782, 11.44], [4.091, 5.863, 11.573], [-3.098, 9.701, 11.831], [3.13, 9.617, 11.865], [-0.057, 1.98, 12.017], [-0.015, 6.927, 12.288], [-0.036, 12.083, 12.373], [-5.224, 6.927, 12.583], [-0.021, 9.531, 13.274], [-0.06, 14.604, 13.359], [-5.268, 9.518, 13.511], [2.561, 12.096, 13.472], [2.564, 6.981, 13.464], [-2.64, 12.022, 13.469], [-0.027, 4.445, 13.505], [-2.591, 7.033, 13.577], [5.251, 9.593, 13.574], [3.904, 8.253, 14.683], [3.834, 5.657, 14.706], [1.242, 3.132, 14.717], [1.284, 8.358, 14.697], [1.299, 10.73, 14.702], [6.442, 8.184, 14.678], [-1.382, 13.392, 14.694], [-3.952, 10.799, 14.737], [3.893, 10.831, 14.737], [1.312, 5.682, 14.718], [-6.551, 8.2, 14.714], [-1.282, 8.369, 14.722], [-1.308, 10.715, 14.722], [-1.259, 3.152, 14.752], [-3.838, 5.624, 14.748], [-1.324, 5.69, 14.754], [1.25, 13.339, 14.781], [-3.864, 8.32, 14.79], [-0.028, 12.08, 16.007], [-5.184, 6.935, 15.993], [2.541, 4.388, 16.004], [5.136, 6.942, 16.02], [-2.567, 4.386, 16.02], [0.004, 6.993, 16.041], [2.583, 9.534, 16.072], [-0.013, 1.796, 16.101], [-2.609, 9.549, 16.093], [-6.465, 8.213, 17.27], [-3.891, 5.665, 17.264], [-1.29, 3.099, 17.301], [-1.299, 13.399, 17.254], [1.268, 10.819, 17.255], [3.866, 8.235, 17.285], [-3.916, 10.842, 17.294], [-1.289, 8.265, 17.279], [1.271, 5.686, 17.281], [-1.297, 10.816, 17.285], [1.27, 8.27, 17.279], [3.846, 5.666, 17.276], [-3.911, 8.233, 17.277], [-1.286, 5.691, 17.28], [1.275, 3.096, 17.291], [1.258, 13.392, 17.248], [3.863, 10.848, 17.287], [6.441, 8.216, 17.277], [-2.6, 6.965, 18.521], [-0.011, 4.394, 18.56], [-5.176, 9.522, 18.548], [2.563, 12.12, 18.551], [5.148, 9.536, 18.544], [-0.014, 14.681, 18.563], [-0.018, 9.538, 18.57], [2.565, 6.971, 18.551], [-2.6, 12.113, 18.541], [1.273, 13.401, 19.804], [3.871, 10.84, 19.796], [6.429, 8.24, 19.799], [-1.313, 10.83, 19.816], [1.271, 8.254, 19.814], [3.854, 5.665, 19.796], [-3.882, 8.232, 19.813], [-1.318, 5.678, 19.807], [1.287, 3.1, 19.798], [-1.311, 8.242, 19.82], [1.286, 5.67, 19.804], [-3.89, 10.833, 19.806], [-3.872, 5.669, 19.796], [-1.314, 3.102, 19.797], [-6.465, 8.233, 19.804], [1.267, 10.836, 19.808], [3.864, 8.252, 19.806], [-1.319, 13.402, 19.807], [-2.587, 4.373, 21.065], [-0.019, 1.801, 21.039], [-5.181, 6.946, 21.063], [2.568, 9.552, 21.045], [5.148, 6.969, 21.062], [-0.028, 12.117, 21.038], [-0.013, 6.965, 21.073], [2.565, 4.378, 21.073], [-2.593, 9.535, 21.068], [1.252, 10.834, 22.362], [3.872, 8.284, 22.314], [-1.313, 13.394, 22.354], [-1.306, 8.25, 22.35], [1.28, 5.663, 22.31], [-3.876, 10.834, 22.331], [-3.876, 5.657, 22.33], [-1.297, 3.094, 22.336], [-6.475, 8.246, 22.311], [-1.305, 5.654, 22.334], [1.276, 3.079, 22.324], [-3.868, 8.222, 22.318], [3.851, 10.836, 22.34], [6.428, 8.265, 22.335], [1.25, 13.392, 22.335], [1.267, 8.289, 22.32], [3.87, 5.662, 22.315], [-1.305, 10.844, 22.355]]}}, {"contact_face": "(100)", "contact_strains_percent": [-4.0, -4.0], "area_angstrom2": 59.9, "formula": "H52Al32Er31P36", "electron_barrier_eV": 0.02, "hole_barrier_eV": 2.23, "interface_energy_J_per_m2": 0.16, "rough_electron_barriers_at_the_semiconductors_upper_and_lower_faces_from_the_field_in_its_middle_eV": [-0.07, 0.12], "k_mesh": [4, 4, 1], "largest_force_eV_per_angstrom": 0.048, "relaxation_settled": true, "thickest_mixed_layer_angstrom": 2.2, "contact_atoms": 83, "contact_atoms_over_3.6_angstrom_from_the_semiconductors": 51, "structure_from_the_learned_potential": {"lattice_angstrom": [[7.738, 0.0, 0.0], [0.0, 7.738, 0.0], [3.54, -3.604, 39.556]], "species": ["Er", "Er", "Er", "Er", "Er", "H", "H", "H", "H", "H", "H", "H", "H", "H", "H", "Er", "Er", "Er", "Er", "Er", "H", "P", "P", "P", "P", "H", "Al", "Al", "Al", "Al", "P", "P", "P", "P", "Al", "Al", "Al", "Al", "P", "P", "P", "P", "Al", "Al", "Al", "Al", "P", "P", "P", "P", "Al", "Al", "Al", "Al", "P", "P", "P", "P", "Al", "Al", "Al", "Al", "P", "P", "P", "P", "Al", "Al", "Al", "Al", "P", "P", "P", "P", "Al", "Al", "Al", "Al", "P", "P", "P", "P", "Er", "Al", "Al", "Al", "Al", "P", "P", "P", "P", "Er", "Er", "Er", "Er", "Er", "H", "H", "H", "H", "H", "H", "H", "H", "H", "H", "Er", "Er", "Er", "Er", "Er", "H", "H", "H", "H", "H", "H", "H", "H", "H", "H", "Er", "Er", "Er", "Er", "Er", "H", "H", "H", "H", "H", "H", "H", "H", "H", "H", "Er", "Er", "Er", "Er", "Er", "H", "H", "H", "H", "H", "H", "H", "H", "H", "H"], "cartesian_positions_angstrom": [[0.316, 5.54, -14.918], [4.956, 3.984, -14.937], [3.383, 7.073, -14.909], [6.505, 0.879, -14.923], [1.839, 2.415, -14.916], [3.404, 3.195, -13.59], [5.738, 2.443, -13.588], [4.166, 5.529, -13.563], [6.511, 4.786, -13.56], [1.067, 3.987, -13.531], [4.932, 0.099, -13.538], [0.301, 1.645, -13.486], [7.288, 7.109, -13.49], [2.595, 0.822, -13.495], [1.836, 6.304, -13.439], [2.683, 4.71, -12.171], [5.702, 6.293, -12.172], [7.249, 3.269, -12.116], [4.189, 1.662, -12.196], [1.041, 7.821, -11.986], [4.952, 3.924, -11.918], [1.916, 2.433, -10.979], [6.416, 1.04, -10.868], [0.02, 5.551, -10.448], [3.721, 6.433, -10.304], [3.97, 1.858, -8.983], [5.772, 5.863, -8.986], [1.885, 5.83, -8.942], [5.633, 1.773, -8.792], [2.307, 1.992, -8.762], [5.831, 3.859, -7.646], [1.856, 0.02, -7.548], [1.983, 3.938, -7.505], [5.797, 7.643, -7.427], [3.931, 3.881, -6.155], [3.812, -0.018, -6.138], [0.002, 3.872, -6.178], [-0.008, 0.006, -6.107], [3.869, 5.804, -4.788], [3.869, 1.935, -4.788], [0.0, 5.804, -4.788], [0.0, 1.935, -4.788], [5.804, 1.935, -3.42], [5.804, 5.804, -3.42], [1.935, 1.935, -3.42], [1.935, 5.804, -3.42], [5.804, 3.869, -2.052], [5.804, 0.0, -2.052], [1.935, 3.869, -2.052], [1.935, 0.0, -2.052], [0.0, 0.0, -0.684], [0.0, 3.869, -0.684], [3.869, 0.0, -0.684], [3.869, 3.869, -0.684], [0.0, 1.935, 0.684], [0.0, 5.804, 0.684], [3.869, 1.935, 0.684], [3.869, 5.804, 0.684], [1.935, 5.804, 2.052], [1.935, 1.935, 2.052], [5.804, 5.804, 2.052], [5.804, 1.935, 2.052], [1.935, 0.0, 3.42], [1.935, 3.869, 3.42], [5.804, 0.0, 3.42], [5.804, 3.869, 3.42], [3.869, 3.869, 4.788], [3.869, 0.0, 4.788], [7.738, 3.869, 4.788], [7.738, 0.0, 4.788], [3.856, 5.804, 6.159], [3.871, 1.932, 6.199], [7.747, 5.812, 6.158], [7.729, 1.928, 6.2], [5.815, 5.832, 7.46], [1.916, 5.759, 7.508], [5.797, 1.898, 7.572], [1.931, 1.973, 7.553], [5.942, 3.921, 8.905], [1.895, 7.725, 8.931], [5.673, 7.638, 9.016], [2.106, 3.904, 8.971], [3.901, 5.586, 10.211], [7.683, 7.624, 10.321], [0.185, 4.04, 10.281], [3.668, 0.854, 10.317], [5.3, 2.67, 10.827], [7.556, 1.969, 11.458], [-0.012, 5.819, 11.94], [3.222, 7.409, 12.302], [4.5, 4.145, 12.441], [0.775, 0.393, 13.638], [5.444, 6.528, 13.688], [6.932, 3.485, 13.705], [2.264, 5.076, 13.692], [3.824, 1.894, 13.8], [6.984, 7.351, 14.998], [-0.025, 1.916, 15.0], [0.732, 4.277, 15.023], [3.848, 5.802, 15.042], [4.656, 0.34, 15.064], [1.529, 6.602, 15.045], [2.261, 1.131, 15.067], [5.403, 2.702, 15.06], [3.031, 3.503, 15.057], [6.155, 5.021, 15.08], [1.506, 2.708, 16.408], [6.18, 1.146, 16.41], [-0.022, 5.802, 16.44], [3.075, 7.341, 16.466], [4.61, 4.246, 16.467], [2.287, 1.159, 17.799], [6.941, 7.345, 17.802], [3.843, 5.793, 17.812], [0.743, 4.251, 17.8], [5.393, 2.693, 17.798], [6.166, 5.023, 17.804], [3.056, 3.474, 17.804], [-0.026, 1.927, 17.8], [4.628, 0.381, 17.804], [1.521, 6.574, 17.807], [6.939, 3.47, 19.168], [3.843, 1.924, 19.168], [0.749, 0.381, 19.171], [5.396, 6.568, 19.173], [2.292, 5.02, 19.173], [-0.028, 1.926, 20.538], [4.618, 0.379, 20.536], [1.52, 6.57, 20.54], [6.165, 5.019, 20.536], [3.067, 3.471, 20.535], [3.843, 5.796, 20.537], [0.744, 4.247, 20.539], [5.391, 2.697, 20.536], [2.296, 1.155, 20.538], [6.941, 7.343, 20.54], [4.617, 4.245, 21.901], [1.522, 2.699, 21.904], [6.165, 1.148, 21.906], [3.073, 7.342, 21.904], [-0.027, 5.791, 21.906], [5.389, 2.699, 23.268], [2.306, 1.157, 23.271], [6.931, 7.336, 23.279], [3.842, 5.791, 23.274], [0.743, 4.243, 23.282], [1.526, 6.565, 23.272], [6.158, 5.02, 23.276], [3.071, 3.474, 23.272], [-0.027, 1.929, 23.269], [4.62, 0.373, 23.284]]}, "structure_relaxed_in_r2scan": {"lattice_angstrom": [[7.738, 0.0, 0.0], [0.0, 7.738, 0.0], [3.536, -3.617, 39.27]], "species": ["Er", "Er", "Er", "Er", "Er", "H", "H", "H", "H", "H", "H", "H", "H", "H", "H", "Er", "Er", "Er", "Er", "Er", "H", "P", "P", "P", "P", "H", "Al", "Al", "Al", "Al", "P", "P", "P", "P", "Al", "Al", "Al", "Al", "P", "P", "P", "P", "Al", "Al", "Al", "Al", "P", "P", "P", "P", "Al", "Al", "Al", "Al", "P", "P", "P", "P", "Al", "Al", "Al", "Al", "P", "P", "P", "P", "Al", "Al", "Al", "Al", "P", "P", "P", "P", "Al", "Al", "Al", "Al", "P", "P", "P", "P", "Er", "Al", "Al", "Al", "Al", "P", "P", "P", "P", "Er", "Er", "Er", "Er", "Er", "H", "H", "H", "H", "H", "H", "H", "H", "H", "H", "Er", "Er", "Er", "Er", "Er", "H", "H", "H", "H", "H", "H", "H", "H", "H", "H", "Er", "Er", "Er", "Er", "Er", "H", "H", "H", "H", "H", "H", "H", "H", "H", "H", "Er", "Er", "Er", "Er", "Er", "H", "H", "H", "H", "H", "H", "H", "H", "H", "H"], "cartesian_positions_angstrom": [[0.314, 5.545, -14.861], [4.958, 3.994, -14.895], [3.386, 7.077, -14.855], [6.506, 0.895, -14.884], [1.842, 2.428, -14.873], [3.403, 3.207, -13.562], [5.747, 2.455, -13.558], [4.17, 5.552, -13.527], [6.526, 4.811, -13.507], [1.07, 4.01, -13.475], [4.922, 0.092, -13.495], [0.3, 1.653, -13.451], [7.281, 7.112, -13.455], [2.605, 0.808, -13.452], [1.84, 6.302, -13.389], [2.704, 4.713, -12.199], [5.695, 6.313, -12.197], [7.248, 3.275, -12.153], [4.192, 1.684, -12.25], [1.026, 7.839, -12.037], [4.959, 3.932, -11.926], [1.917, 2.422, -11.009], [6.404, 1.067, -10.9], [0.031, 5.565, -10.493], [3.738, 6.402, -10.297], [3.97, 1.849, -8.97], [5.776, 5.857, -9.025], [1.884, 5.822, -8.976], [5.646, 1.77, -8.822], [2.294, 1.99, -8.794], [5.824, 3.858, -7.656], [1.872, 0.012, -7.557], [1.971, 3.934, -7.516], [5.806, 7.634, -7.446], [3.921, 3.883, -6.178], [3.824, -0.022, -6.162], [-0.004, 3.872, -6.196], [-0.001, 0.006, -6.13], [3.869, 5.804, -4.788], [3.869, 1.935, -4.788], [0.0, 5.804, -4.788], [0.0, 1.935, -4.788], [5.804, 1.935, -3.42], [5.804, 5.804, -3.42], [1.935, 1.935, -3.42], [1.935, 5.804, -3.42], [5.804, 3.869, -2.052], [5.804, 0.0, -2.052], [1.935, 3.869, -2.052], [1.935, 0.0, -2.052], [0.0, 0.0, -0.684], [0.0, 3.869, -0.684], [3.869, 0.0, -0.684], [3.869, 3.869, -0.684], [0.0, 1.935, 0.684], [0.0, 5.804, 0.684], [3.869, 1.935, 0.684], [3.869, 5.804, 0.684], [1.935, 5.804, 2.052], [1.935, 1.935, 2.052], [5.804, 5.804, 2.052], [5.804, 1.935, 2.052], [1.935, 0.0, 3.42], [1.935, 3.869, 3.42], [5.804, 0.0, 3.42], [5.804, 3.869, 3.42], [3.869, 3.869, 4.788], [3.869, 0.0, 4.788], [7.738, 3.869, 4.788], [7.738, 0.0, 4.788], [3.864, 5.808, 6.15], [3.87, 1.937, 6.205], [7.747, 5.813, 6.153], [7.736, 1.935, 6.203], [5.808, 5.798, 7.499], [1.932, 5.821, 7.533], [5.802, 1.891, 7.605], [1.935, 2.013, 7.601], [5.934, 3.902, 8.936], [1.89, 7.768, 8.95], [5.683, 7.617, 9.021], [2.119, 3.979, 8.98], [3.973, 5.515, 10.349], [7.681, 7.66, 10.367], [0.192, 4.054, 10.304], [3.686, 0.76, 10.383], [5.28, 2.621, 10.941], [7.544, 2.028, 11.466], [-0.044, 5.829, 11.979], [3.223, 7.36, 12.384], [4.511, 4.112, 12.559], [0.757, 0.412, 13.716], [5.446, 6.523, 13.805], [6.93, 3.404, 13.789], [2.246, 5.042, 13.772], [3.809, 1.862, 13.887], [7.007, 7.317, 15.05], [-0.026, 1.892, 15.076], [0.703, 4.268, 15.066], [3.836, 5.778, 15.077], [4.619, 0.306, 15.122], [1.506, 6.575, 15.06], [2.245, 1.083, 15.111], [5.397, 2.697, 15.122], [3.054, 3.502, 15.117], [6.176, 4.997, 15.095], [1.513, 2.692, 16.403], [6.169, 1.125, 16.41], [-0.03, 5.785, 16.483], [3.062, 7.317, 16.499], [4.608, 4.233, 16.503], [2.281, 1.149, 17.772], [6.939, 7.338, 17.791], [3.838, 5.78, 17.804], [0.746, 4.229, 17.781], [5.397, 2.671, 17.771], [6.17, 5.007, 17.796], [3.05, 3.46, 17.782], [-0.027, 1.912, 17.765], [4.622, 0.364, 17.782], [1.509, 6.557, 17.8], [6.936, 3.455, 19.103], [3.839, 1.913, 19.088], [0.746, 0.373, 19.116], [5.39, 6.561, 19.109], [2.291, 5.008, 19.116], [-0.03, 1.922, 20.447], [4.614, 0.375, 20.443], [1.516, 6.56, 20.449], [6.169, 5.006, 20.448], [3.07, 3.457, 20.442], [3.841, 5.786, 20.445], [0.737, 4.238, 20.446], [5.386, 2.685, 20.444], [2.298, 1.147, 20.444], [6.938, 7.333, 20.443], [4.614, 4.238, 21.782], [1.522, 2.693, 21.777], [6.162, 1.142, 21.779], [3.069, 7.332, 21.785], [-0.031, 5.786, 21.794], [5.387, 2.692, 23.09], [2.315, 1.154, 23.096], [6.929, 7.335, 23.106], [3.84, 5.782, 23.099], [0.737, 4.234, 23.106], [1.524, 6.56, 23.097], [6.155, 5.01, 23.103], [3.073, 3.461, 23.097], [-0.028, 1.927, 23.091], [4.615, 0.37, 23.107]]}}], "notes_on_the_results": {"known_limit": "Where our DFT code holds a lanthanide's 4f shell in the core, it uses pslibrary's PAW files with an added f projector. That projector was set by agreement with VASP, so a repeat in VASP isn't wholly independent. ", "notes": ["in cells 1 and 2 the two interfaces together are rich in the semiconductor's anions, as the search could choose among a face's endings and add atoms; a real contact with fewer to draw on could have another barrier", "the chemical potentials given are in the middle of the range that the two crystals allow; the search could add or remove atoms at those, as if from a reservoir, and the interface energy includes what that gained; had the two crystals been their only source, with pure elements left over, the same cells would give about 1.5 J/m², or less if those elements reacted in turn", "at electron barriers under 0.04 eV the Fermi level is inside r²SCAN's own conduction band, whose electrons may hold the barrier up", "in 1 of its 2 cells the two crystals have mixed, so the interface isn't abrupt: the barrier there is that of the mixed layer found, and not of the contact's own crystal and face, and the interface energy includes the heat of that reaction, as far as this thin cell and short search let it go"]}, "run_times": ["structure search with the learned potential PET-MAD, 3 runs (151 to 297 atoms): 1,178 to 1,784 s each on 16 vCPUs (AMD EPYC).", "r²SCAN relaxation in our DFT code, 2 runs (151 to 297 atoms): 133 to 485 s each on 16 vCPUs (AMD EPYC, Intel Xeon).", "r²SCAN single point in our DFT code (297 atoms): 646 s on 16 vCPUs (AMD EPYC).", "r²SCAN single point in our DFT code (151 atoms): 102 s on 16 vCPUs (Intel Xeon)."]}